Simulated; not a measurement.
{"formula": "Ca2Pd2Ga3", "space_group": "C2/m", "property": "Bader charges", "method": {"name": "r²SCAN, with Bader's analysis of the density", "program": "our DFT code", "known_error": "In our tests on over 100 crystals, our DFT code's and VASP's mean charges of an element differed by 0.01 e in the median, and by about 0.3 e at most, in perchlorates, where our DFT code's match a calculation with all the electrons."}, "notes": ["Sites are numbered by element in the order of the structure's list, and are given only where an element's atoms differ by 0.05 e or more.", "A Bader charge is not an oxidation state: in a salt it's usually smaller, and in an alloy it also counts how the atoms share the space.", "Our own script averages the atoms' charges, and gives any maximum of the density on a bond between two like atoms of a non-metal or metalloid to those atoms.", "Electrons between the atoms, as in an electride, count as an atom's unless the density has a maximum there."], "values": {"mean_charges_e": {"Ca": 1.37, "Pd": -1.14, "Ga": -0.15}, "charges_of_unlike_sites_e": {"Ga1": -0.02, "Ga2": -0.22}, "mean_basin_volumes_Å3": {"Ca": 14.5, "Pd": 24.3, "Ga": 20.8}}, "structure": {"cell": {"a": 10.429, "b": 4.148, "c": 7.268, "beta": 117.06}, "sites": [["Ca", "4i", 0.3589, 0, 0.2347], ["Pd", "4i", 0.3729, 0, 0.7973], ["Ga", "2a", 0, 0, 0], ["Ga", "4i", 0.1456, 0, 0.4443]], "relaxed_in": "r²SCAN", "starting_structure": "a calculated one from the Alexandria database"}, "ground_state": {"method": "r²SCAN", "program": "our DFT code", "energy_above_hull_meV_per_atom": 21, "magnetic_order": "none"}, "run_times": {"this_property": ["Our DFT code, r²SCAN single point with Bader charges (7 atoms, 672 k-points): 13 s on 16 vCPUs (AMD EPYC)."]}}